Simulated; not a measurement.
{"fragment": "Al(CH3CH(CH2)CH3)2Cl", "formula": "AlC8H18Cl", "abbreviations": {"CH3CH(CH2)CH3": "isobutyl, C4H9"}, "face": "η₂-CuAl(001)", "about": "Part of a network of reactions for the thermal atomic layer deposition of CuAl on itself. The slab was cut from the crystal at rev-vdW-DF2's lattice (a = 12.064, b = 4.085, c = 6.914 Å), and is 11.3 Å thick, with its lowest 70% of atoms held and Al and Cu outermost. That cell is monoclinic, with β = 124.9°. In rev-vdW-DF2 it had the lowest surface energy of 43 endings of 6 low-index faces that aren't polar, each in its smallest cell, at chemical potentials midway between those of the film's equilibria with its two neighbouring solids. In rev-vdW-DF2's tests of this slab with Cl, CO and an adatom, a finer k-mesh than the energies' moved an energy of adsorption by up to 0.02 eV (1.6%), a wider cell (where the site was the same) by 0.01 eV (1.1%), and more held layers by 0.05 eV (3.6%), where the percentages are of those energies' mean size. The film is taken to be this form of the crystal, though it may grow in another, or be amorphous.", "method": "Plane-wave PAW DFT. rev-vdW-DF2 made the structures and vibrations, from starts that learned potentials proposed, and r²SCAN+rVV10, optB88-vdW and RPBE are single points on those structures. optB88-vdW is close kin to rev-vdW-DF2, so their agreement shows little, and RPBE has no dispersion, so it binds large fragments too weakly. A star marks what is adsorbed. Each fragment is alone in its cell on a clean face, where a film that grows is crowded and rough. Energies are electronic, with no zero-point energy unless they say so. The slab is Al72Cu66, with its lowest 96 atoms held, in a cell of 1.48 nm² by 30 Å, with a dipole correction. Its k-mesh is 2×2 shifted for structures and 3×3 shifted for energies, which are extrapolated from a Gaussian smearing of 0.2 eV. Each energy had a search for lower electronic states. rev-vdW-DF2's also tested for a magnet, and the other methods have spin only where it found one. Free molecules and solids were relaxed in rev-vdW-DF2 too, in cells and meshes of their own, and each method has one cutoff for them and the slab. Atoms count as bonded within 1.22 times the sum of their covalent radii plus 0.1 Å, and hollows of different stacking aren't told apart. Wavenumbers are with the slab held still, so by the reduced mass the stretch of a bond to one of its atoms is too low, by up to about half where that atom is much the lighter.", "search": "The learned potential PET-MAD relaxed 112 starts, which were made by docking it at random sites. It then tried 96 changes to the lowest. Another learned potential relaxed 144 more starts. DFT relaxed 4 of the proposed structures.", "known_errors": ["Against 9 binding energies of H, O and small molecules on Ru, Rh and Ir, derived from measurements, the mean absolute error was 0.33 eV (29% of the mean size) in rev-vdW-DF2, 0.49 (43%) in r²SCAN+rVV10, 0.33 (29%) in optB88-vdW and 0.29 (25%) in RPBE. In rev-vdW-DF2, all of them were too strong. RPBE's error is mostly that of NH₃ and two alkanes, which it binds too weakly or not at all. In rev-vdW-DF2, 7 differences between them of over 0.2 eV (0.61 on average) were 25% off, and 100% had the right sign. So rev-vdW-DF2 missed our pass mark (0.2 eV and 25%, with differences under 50% off and 85% right in sign). Trends between faces are barely tested. No measured case had a halogen, a precursor or a large ligand, or was on Mo or a compound.", "In all 26 whole reactions that were checked against tabulated enthalpies (of metal halides, carbonyls and RuO₄), all four methods put the way from the gaseous precursor to the film too far uphill, by a mean 1.6 to 1.9 eV a molecule (47% to 57% of the mean size). Their spread doesn't show this error, and how it's shared among the steps is unknown.", "A random 75 early fragments were searched again, about three times as hard and from another seed. In rev-vdW-DF2 that found a state over 0.1 eV lower (3% of a mean formation energy) in 6 of them, by at most 0.8 eV. The larger ones among them had had about 50 to 65 starts on PET-MAD, where later ones have 112."], "first_starts_that_became_something_else_on_PET-MAD": {"Al(CH3CH(CH2)CH3)2* + Cl*": 1, "Al(CH3CH(CH2)CH3)Cl* + CH3CH(CH2)CH3*": 1}, "adsorption_energy_eV": {"reaction": "Al(CH3CH(CH2)CH3)2Cl(g) → Al(CH3CH(CH2)CH3)2Cl*", "rev-vdW-DF2": -1.96, "r²SCAN+rVV10": -2.08, "optB88-vdW": -2.13, "RPBE": -0.33, "range": "1.80 eV, 111% of their mean size (0.17 eV without RPBE)", "signs": "agree"}, "formation_energy_eV": {"reaction": "Al(solid) + 8 CH4(g) + HCl(g) → Al(CH3CH(CH2)CH3)2Cl* + 7.5 H2(g)", "rev-vdW-DF2": 2.05, "r²SCAN+rVV10": 2.54, "optB88-vdW": 1.64, "RPBE": 4.92, "range": "3.28 eV, 118% of their mean size (0.90 eV without RPBE)", "signs": "agree"}, "desorption": {"about": "Whole, by detailed balance with an ideal gas, assuming that every collision sticks with no barrier, on 15 sites a nm². It may react sooner. The adsorbate's atoms vibrate harmonically on a rigid slab, with imaginary modes and those under 50 cm⁻¹ raised to that, which understates the entropy of what is loosely bound.", "°C": [200, 300, 400], "rev-vdW-DF2_zero_point_change_on_adsorbing_eV": -0.05, "free_energy_of_adsorption_at_10_Pa_eV": {"rev-vdW-DF2": [-0.53, -0.23, 0.07], "r²SCAN+rVV10": [-0.64, -0.34, -0.05], "optB88-vdW": [-0.7, -0.4, -0.1]}, "log10_rate_constant_per_s": {"rev-vdW-DF2": [-1.9, 1.7, 4.2], "r²SCAN+rVV10": [-3.1, 0.7, 3.3], "optB88-vdW": [-3.7, 0.2, 2.9], "range": [1.8, 1.5, 1.3]}, "unbound_at_this_structure_or_too_weakly_bound_for_a_rate_in": ["RPBE"]}, "in_rev-vdW-DF2": {"bonded": "Al to 1 Al and 1 Cu; Cl to 1 Al", "bonds_to_the_slab_Å": {"Al1–Cu(s)": [2.49], "Al1–Al(s)": [3.1], "Cl28–Al(s)": [2.33]}, "own_bonds_Å": {"Al1–C2": 2.0, "C2–C5": 1.53, "C5–C7": 1.53, "C5–C11": 1.53, "Al1–C15": 2.0, "C15–C18": 1.53, "C18–C20": 1.53, "C18–C24": 1.53, "Al1–Cl28": 2.41}, "bader_charge_e": -0.4, "bader_charges_e": {"Al1": 2.08, "C2": -0.65, "C5": 0.08, "C7": 0.02, "C11": 0.01, "C15": -0.64, "C18": 0.09, "C20": 0.02, "C24": 0.01, "Cl28": -0.89}, "work_function_eV": {"clean": 4.1, "with_it": 4.04}, "d_band_centre_of_the_bonded_atoms_when_clean_eV": -3.42, "largest_move_of_a_slab_atom_Å": 0.33, "wavenumbers_cm-1": "40 47 52 66 74 80 84 90 111 112 145 158 181 195 203 230 235 255 262 274 322 345 374 379 419 434 576 611 620 658 804 810 878 879 928 937 938 941 982 994 1042 1047 1119 1135 1153 1159 1174 1178 1235 1253 1254 1281 1338 1344 1357 1361 1384 1389 1419 1425 1428 1431 1439 1441 1444 1449 2544 2614 2879 2886 2900 2914 2914 2920 2926 2934 2958 2974 2975 2978 2986 2990 2991 3005", "poses_and_their_eV_above_it_on_the_structures_mesh": [["Al to 1 Al and 1 Cu; Cl to 1 Al", 0.0], ["Al to 1 Al and 1 Cu; Cl to 1 Al", 0.06], ["Al to 2 Al and 1 Cu; C to 1 Al; Cl to 1 Al", 0.09], ["Al to 2 Al and 1 Cu; C to 1 Al; Cl to 1 Al", 0.11]], "structure_Å": "Al1 0.00 0.00 2.46; C2 -1.66 0.66 3.37; H3 -1.55 0.43 4.45; H4 -1.64 1.76 3.30; C5 -3.02 0.14 2.90; H6 -3.09 0.30 1.78; C7 -4.20 0.91 3.49; H8 -4.23 0.79 4.58; H9 -5.16 0.55 3.08; H10 -4.12 1.99 3.27; C11 -3.16 -1.36 3.12; H12 -3.09 -1.60 4.19; H13 -2.37 -1.93 2.60; H14 -4.14 -1.74 2.76; C15 1.11 -1.35 3.44; H16 0.46 -2.25 3.44; H17 1.15 -1.02 4.50; C18 2.52 -1.73 2.99; H19 2.55 -1.71 1.85; C20 2.92 -3.14 3.39; H21 3.92 -3.41 3.02; H22 2.93 -3.23 4.49; H23 2.20 -3.89 3.00; C24 3.57 -0.71 3.43; H25 3.63 -0.69 4.53; H26 3.32 0.31 3.09; H27 4.57 -0.97 3.03; Cl28 1.27 2.04 2.38; Al(s) 0.68 1.93 0.13; Cu(s) -0.11 -0.47 0.01"}, "run_times": ["a search for a fragment's poses with the learned potential PET-MAD (166 atoms): 1,314 s on 16 vCPUs (Intel Xeon).", "relaxations with a learned potential, and not DFT (166 atoms): 45 s on one shared H100.", "rev-vdW-DF2 relaxation of a slab, 5 runs (138 to 166 atoms): 83 to 634 s each on 16 vCPUs (AMD EPYC, Intel Xeon).", "rev-vdW-DF2 single point on a slab, with a search for lower electronic states, 4 runs (138 to 166 atoms): 58 to 1,567 s each on 16 vCPUs (AMD EPYC, Intel Xeon).", "r²SCAN+rVV10 single point on a slab, with a search for lower electronic states, 2 runs (138 to 166 atoms): 311 to 970 s each on 16 vCPUs (AMD EPYC, Intel Xeon).", "optB88-vdW single point on a slab, with a search for lower electronic states, 2 runs (138 to 166 atoms): 106 to 238 s each on 16 vCPUs (AMD EPYC, Intel Xeon).", "RPBE single point on a slab, with a search for lower electronic states, 2 runs (138 to 166 atoms): 107 to 166 s each on 16 vCPUs (Intel Xeon).", "rev-vdW-DF2 force constants of an adsorbate by finite differences in the DFT code, 5 runs (166 atoms): 1,071 to 3,267 s each on 16 vCPUs (AMD EPYC, Intel Xeon)."]}